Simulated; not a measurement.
{"material": "Ag(111) on IrO₂(100) (rutile structure)", "family": "metal films on metallic oxides", "design": {"metal": "Ag(111)", "substrate": "IrO2(100)"}, "interface": "Ag(111) on IrO₂(100) (rutile structure)", "metal_structure": "fcc", "model": "A clean film on a clean face, at 0 K. It is strained to a common cell with at least six of its atoms to a layer, and never to a smaller one or a multiple of that, even where the two lattices match, so it usually meets the face at many different sites. The work of adhesion is the work to part them, or twice the metal's surface energy if that is less. The contact angle follows from it by the Young–Dupré equation.", "method": "r²SCAN+rVV10 with PAW at 450 eV, in the DFT code. The learned potential PET-MAD searched for the face's reconstruction and the film's placing, and DFT relaxed the lowest that it found, with the ceramic's lower half held and the film's outer layers rigid. There is no dipole correction. Each material's crystal and surface energy, and an insulator's band edges, were calculated once beforehand, and aren't among this design's timed runs.", "check_against_measurements": {"summary": "No measurement of wetting was found for these crystals, so the values are unchecked. On insulating oxides and halides, the same method's changes were 0.73 J/m² off, against 0.84 for predicting none.", "properties": {}}, "known_limit": "There is no Hubbard U, and no spin unless the metal is a magnet, so the oxide's metal ions at the cut face may be poorly described.", "work_of_adhesion_J_per_m2": 1.68, "work_to_part_J_per_m2": 1.68, "work_to_part_before_sides_relax_J_per_m2": 2.07, "work_to_part_by_PET_MAD_J_per_m2": 0.86, "given_back_as_sides_relax_J_per_m2": {"film": 0.11, "ceramic": 0.28}, "contact_angle_degrees": 69, "metal_surface_energy_J_per_m2": 1.24, "ceramic_surface_energy_mean_of_both_faces_J_per_m2": 2.69, "first_layer_above_highest_ceramic_atom_angstrom": 1.79, "first_layer_to_nearest_ceramic_atom": {"Ag–O": {"least_angstrom": 2.19, "mean_angstrom": 2.42, "film_atoms": 10, "film_atoms_near_the_least": 7, "near_means_within_angstrom": 0.35}, "Ag–Ir": {"least_angstrom": 2.76, "mean_angstrom": 3.0, "film_atoms": 10, "film_atoms_near_the_least": 8, "near_means_within_angstrom": 0.35}}, "in_the_top_angstrom_of_a_cell_of_the_bare_face": "1 O and 1 Ir", "area_angstrom2": 70.7, "film_principal_strains": [0.0375, -0.0531], "angle_as_laid_between_film_shortest_in_plane_bond_and_face_shortest_repeat_degrees": 17.5, "k_mesh": [4, 3, 1], "crystals": ["IrO₂ is indexed in P42/mnm, with a = 4.473 Å, c = 3.159 Å, as DFT relaxed it. It started from the Crystallography Open Database's entry 2101854, which PET-MAD relaxed first."], "structure_relaxed_by_PET_MAD": {"cell_angstrom": [[-4.473, -6.318, 0.0], [8.946, -3.159, 0.0], [0.0, 0.0, 28.464]], "elements": ["O", "O", "O", "O", "O", "Ir", "Ir", "Ir", "Ir", "Ir", "O", "O", "O", "O", "O", "O", "O", "O", "O", "O", "Ir", "Ir", "Ir", "Ir", "Ir", "O", "O", "O", "O", "O", "O", "O", "O", "O", "O", "Ir", "Ir", "Ir", "Ir", "Ir", "O", "O", "O", "O", "O", "O", "O", "O", "O", "O", "Ir", "Ir", "Ir", "Ir", "Ir", "O", "O", "O", "O", "O", "Ag", "Ag", "Ag", "Ag", "Ag", "Ag", "Ag", "Ag", "Ag", "Ag", "Ag", "Ag", "Ag", "Ag", "Ag", "Ag", "Ag", "Ag", "Ag", "Ag", "Ag", "Ag", "Ag", "Ag", "Ag", "Ag", "Ag", "Ag", "Ag", "Ag", "Ag", "Ag", "Ag", "Ag", "Ag", "Ag", "Ag", "Ag", "Ag", "Ag"], "positions_angstrom": [[1.524, -6.321, 5.5], [-2.95, -6.321, 5.5], [1.524, -3.162, 5.5], [5.997, -6.321, 5.5], [5.997, -3.162, 5.5], [2.205, -4.742, 6.424], [-2.269, -4.742, 6.424], [2.205, -1.583, 6.424], [6.678, -4.742, 6.424], [2.205, -7.901, 6.424], [3.149, -6.321, 7.242], [-1.324, -6.321, 7.242], [3.149, -3.162, 7.242], [-1.324, -3.162, 7.242], [7.622, -3.162, 7.242], [0.925, -4.739, 7.863], [5.398, -7.899, 7.863], [0.925, -1.58, 7.863], [5.398, -4.739, 7.863], [0.925, -7.899, 7.863], [4.474, -6.319, 8.658], [0.0, -6.319, 8.658], [4.474, -3.16, 8.658], [0.0, -3.16, 8.658], [0.0, -0.0, 8.658], [3.618, -4.739, 9.526], [-0.856, -4.739, 9.526], [3.618, -1.58, 9.526], [-0.856, -1.58, 9.526], [3.618, -7.898, 9.526], [1.339, -6.319, 10.094], [-3.126, -6.317, 10.092], [1.346, -3.159, 10.091], [5.827, -6.318, 10.09], [5.82, -3.161, 10.089], [2.246, -4.733, 10.94], [-2.212, -4.734, 10.938], [2.248, -1.582, 10.939], [6.73, -4.74, 10.941], [2.245, -7.896, 10.938], [3.144, -6.318, 11.716], [-1.314, -6.32, 11.72], [3.17, -3.159, 11.707], [-1.298, -3.157, 11.722], [7.623, -3.153, 11.726], [0.971, -4.73, 12.428], [5.461, -7.889, 12.41], [0.962, -1.583, 12.416], [5.45, -4.742, 12.409], [0.977, -7.91, 12.424], [4.52, -6.31, 13.16], [0.023, -6.324, 13.162], [4.522, -3.172, 13.203], [0.039, -3.154, 13.235], [8.971, -3.149, 13.148], [3.534, -4.75, 13.893], [-0.923, -4.757, 13.959], [3.523, -1.6, 13.927], [-0.962, -1.546, 13.942], [3.593, -7.871, 13.96], [4.628, -9.333, 15.929], [5.521, -6.464, 15.783], [1.847, -9.973, 15.377], [7.263, -8.686, 15.924], [3.725, -12.132, 15.998], [9.126, -10.918, 15.892], [10.009, -8.062, 15.612], [6.305, -11.589, 15.412], [11.755, -10.26, 15.922], [8.196, -13.715, 16.019], [3.562, -10.555, 18.266], [4.463, -7.716, 18.246], [0.899, -11.189, 18.193], [6.256, -9.968, 18.174], [7.143, -7.082, 18.257], [8.034, -12.122, 18.255], [8.946, -9.291, 18.192], [5.388, -12.788, 18.128], [10.72, -11.56, 18.17], [11.606, -8.68, 18.239], [2.467, -11.796, 20.611], [3.362, -8.953, 20.611], [4.256, -6.11, 20.611], [5.151, -11.164, 20.611], [6.046, -8.321, 20.611], [6.94, -13.376, 20.611], [7.835, -10.533, 20.611], [8.729, -7.69, 20.611], [9.624, -12.744, 20.611], [10.519, -9.901, 20.611], [4.853, -9.48, 22.964], [5.747, -6.636, 22.964], [2.169, -10.111, 22.964], [7.537, -8.848, 22.964], [3.958, -12.323, 22.964], [9.326, -11.059, 22.964], [10.22, -8.216, 22.964], [6.642, -11.691, 22.964], [12.01, -10.427, 22.964], [8.431, -13.902, 22.964]]}, "structure_relaxed_by_DFT": {"cell_angstrom": [[-4.473, -6.318, 0.0], [8.946, -3.159, 0.0], [0.0, 0.0, 28.464]], "elements": ["O", "O", "O", "O", "O", "Ir", "Ir", "Ir", "Ir", "Ir", "O", "O", "O", "O", "O", "O", "O", "O", "O", "O", "Ir", "Ir", "Ir", "Ir", "Ir", "O", "O", "O", "O", "O", "O", "O", "O", "O", "O", "Ir", "Ir", "Ir", "Ir", "Ir", "O", "O", "O", "O", "O", "O", "O", "O", "O", "O", "Ir", "Ir", "Ir", "Ir", "Ir", "O", "O", "O", "O", "O", "Ag", "Ag", "Ag", "Ag", "Ag", "Ag", "Ag", "Ag", "Ag", "Ag", "Ag", "Ag", "Ag", "Ag", "Ag", "Ag", "Ag", "Ag", "Ag", "Ag", "Ag", "Ag", "Ag", "Ag", "Ag", "Ag", "Ag", "Ag", "Ag", "Ag", "Ag", "Ag", "Ag", "Ag", "Ag", "Ag", "Ag", "Ag", "Ag", "Ag"], "positions_angstrom": [[1.524, -6.321, 5.5], [-2.95, -6.321, 5.5], [1.524, -3.162, 5.5], [5.997, -6.321, 5.5], [5.997, -3.162, 5.5], [2.205, -4.742, 6.424], [-2.269, -4.742, 6.424], [2.205, -1.583, 6.424], [6.678, -4.742, 6.424], [2.205, -7.901, 6.424], [3.149, -6.321, 7.242], [-1.324, -6.321, 7.242], [3.149, -3.162, 7.242], [-1.324, -3.162, 7.242], [7.622, -3.162, 7.242], [0.925, -4.739, 7.863], [5.398, -7.899, 7.863], [0.925, -1.58, 7.863], [5.398, -4.739, 7.863], [0.925, -7.899, 7.863], [4.474, -6.319, 8.658], [0.0, -6.319, 8.658], [4.474, -3.16, 8.658], [0.0, -3.16, 8.658], [0.0, -0.0, 8.658], [3.618, -4.739, 9.526], [-0.856, -4.739, 9.526], [3.618, -1.58, 9.526], [-0.856, -1.58, 9.526], [3.618, -7.898, 9.526], [1.348, -6.32, 10.096], [-3.119, -6.317, 10.097], [1.353, -3.158, 10.092], [5.831, -6.323, 10.094], [5.827, -3.163, 10.095], [2.247, -4.739, 10.929], [-2.213, -4.738, 10.933], [2.252, -1.584, 10.929], [6.726, -4.743, 10.933], [2.246, -7.899, 10.932], [3.18, -6.322, 11.67], [-1.284, -6.322, 11.687], [3.186, -3.159, 11.672], [-1.278, -3.162, 11.682], [7.656, -3.16, 11.684], [0.986, -4.735, 12.402], [5.483, -7.898, 12.413], [0.974, -1.579, 12.392], [5.455, -4.753, 12.388], [0.978, -7.908, 12.398], [4.53, -6.323, 13.147], [0.039, -6.324, 13.138], [4.52, -3.18, 13.161], [0.042, -3.154, 13.176], [8.994, -3.158, 13.134], [3.496, -4.751, 13.814], [-0.887, -4.755, 13.934], [3.534, -1.601, 13.904], [-0.976, -1.558, 13.876], [3.563, -7.893, 13.881], [4.585, -9.309, 15.885], [5.52, -6.451, 15.733], [1.863, -9.964, 15.304], [7.215, -8.708, 15.83], [3.716, -12.12, 15.921], [9.12, -10.9, 15.837], [9.986, -8.041, 15.6], [6.311, -11.551, 15.386], [11.738, -10.22, 15.807], [8.192, -13.693, 15.924], [3.56, -10.545, 18.179], [4.467, -7.702, 18.148], [0.904, -11.187, 18.092], [6.258, -9.971, 18.088], [7.147, -7.082, 18.155], [8.041, -12.125, 18.162], [8.939, -9.283, 18.106], [5.391, -12.777, 18.041], [10.733, -11.555, 18.061], [11.608, -8.68, 18.138], [2.47, -11.793, 20.473], [3.365, -8.95, 20.473], [4.26, -6.107, 20.473], [5.154, -11.161, 20.473], [6.049, -8.318, 20.473], [6.944, -13.373, 20.473], [7.838, -10.53, 20.473], [8.733, -7.686, 20.473], [9.627, -12.741, 20.473], [10.522, -9.898, 20.473], [4.856, -9.476, 22.826], [5.751, -6.633, 22.826], [2.172, -10.108, 22.826], [7.54, -8.845, 22.826], [3.961, -12.32, 22.826], [9.329, -11.056, 22.826], [10.224, -8.213, 22.826], [6.645, -11.688, 22.826], [12.013, -10.424, 22.826], [8.434, -13.899, 22.826]]}, "run_times": ["search of a film's placings with PET-MAD (100 atoms): 76 s on 16 vCPUs (AMD EPYC).", "r²SCAN+rVV10 relaxation of a slab, 5 runs (40 to 100 atoms): 43 to 688 s each on 16 vCPUs (AMD EPYC, Intel Xeon)."]}